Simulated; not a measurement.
{"formula": "PtAs2", "space_group": "Pa-3", "property": "relaxed structure and ground state", "method": {"name": "AM05", "program": "VASP 6.6.1", "in_general": "The crystal is relaxed with density functional theory in VASP, a plane-wave PAW code, using AM05, a GGA functional, with spin. DFT starts from a learned potential's guess (PET-MAD or PET-OMat) where that lies near the starting structure, and from the starting structure too where the guess goes far. A few collinear magnetic orders are tried wherever a moment survives, and the relaxation keeps the starting symmetry unless such an order lowers it. All this is at 0 K, for perfectly ordered crystals, without zero-point energy, spin–orbit coupling, a Hubbard U or long-range dispersion forces. VASP gives the energies, forces and stresses, and our own optimiser moves the atoms and the cell, with the stress corrected for the finite cutoff."}, "structure": {"cell": {"a": 5.972}, "sites": [["Pt", "4a", 0, 0, 0], ["As", "8c", 0.3832, 0.3832, 0.3832]], "relaxed_in": "AM05", "starting_structure": "a measured one from the Crystallography Open Database", "before_relaxation": {"space_group": "Pa-3", "cell": {"a": 5.967}, "sites": [["Pt", "4a", 0, 0, 0], ["As", "8c", 0.383, 0.383, 0.383]]}}, "values": {"volume_Å3_per_atom": 17.75, "density_g_per_cm3": 10.76, "formation_energy_eV_per_atom": -0.547, "band_gap_eV": 0.23, "least_direct_gap_eV": 0.98, "magnetic_order": "none"}, "measured": ["Measured at an unlisted temperature: a = 5.967 Å (Stassen and Heyding, Canadian Journal of Chemistry, 1968; COD 9012408). The relaxed volume is 0.2% larger. In the measured cell, the relaxed fractional coordinates put every atom within 0.01 Å of its measured place."], "notes_on_the_results": {"notes": ["Relaxed PtAs₂: space group Pa-3, 12 atoms in the primitive cell, 17.75 Å³ per atom, 10.76 g/cm³", "Neighbours: Pt has 6 As at 2.49 Å [PtAs₆ octahedron, angles 86 to 94°]. As has 1 As at 2.42 Å and 3 Pt at 2.49 Å.", "Formation energy: −0.547 eV per atom, from fcc Pt (space group Fm-3m) and grey As (space group R-3m).", "Magnetism: no moments survive from a start with parallel spins.", "Band gap (AM05): 0.23 eV, indirect, from a point near k = (0.39, 0, 0.35) to R. The least direct gap is 0.98 eV, at a point near k = (0.24, 0.06, 0). Here k is in the reciprocal axes of the conventional cell."]}, "run_times": {"this_calculation": ["VASP, AM05 single point, 3 runs (12 atoms): from 27 s (3×3×3 k-mesh, spin-polarised, light settings) to 48 s (128 k-points) on 16 vCPUs, summing to 1.8 min.", "The learned potential PET-OMat, finite-difference Hessian to precondition DFT's relaxation (12 atoms): 8 s on 4 vCPUs (AMD EPYC).", "VASP, AM05 relaxation (12 atoms, 54 k-points, 4 steps): 1.8 min on 16 vCPUs (AMD EPYC).", "VASP, AM05 single point with band energies (12 atoms, 108 k-points, bands at 219 k-points): 4.7 min on 16 vCPUs (Intel Xeon).", "Together these used 2.2 vCPU-hours."]}}